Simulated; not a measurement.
{"series": "Co adatoms on Ru(0001), with a quarter monolayer of an adsorbate", "what_changes": "the adsorbate", "about": "These values are gathered from the members' own records, and the series may have further members that aren't given here. A pair of members is compared in the methods that have both. The methods disagree on it if two put it in opposite orders, each by more than any stated margin, and it's otherwise too close to tell if one is within that margin. Signs are counted likewise. A percentage is null where the mean size is within the margin. Agreement between methods doesn't show that they're right.", "quantities": [{"quantity": "barrier for hopping, in the easiest direction, in eV", "methods_and_checks": [{"for": ["none"], "about": "Plane-wave PAW in the DFT code. Sites and paths were searched on a learned potential that was corrected to each member's first method, and were converged in every semilocal one, while any hybrid's values are single points. A barrier for hopping is the highest saddle on the lowest route that was found from the adatom's lowest site to a copy of it, less that site's energy. On flat faces, mostly of metals, r²SCAN+rVV10's barriers have a median error of 26% against 87 measurements, which misses our mark of 20%."}, {"for": ["C", "N", "O", "S", "I"], "about": "Plane-wave PAW in the DFT code. Sites and paths were searched on a learned potential that was corrected to each member's first method, and were converged in every semilocal one, while any hybrid's values are single points. A barrier for hopping is the highest saddle on the lowest route that was found from the adatom's lowest site to a copy of it, less that site's energy. On flat faces, mostly of metals, r²SCAN+rVV10's barriers have a median error of 26% against 87 measurements, which misses our mark of 20%. No strained, capped, alloyed or partly covered metal was among them."}], "members": [{"member": "none", "r²SCAN+rVV10": 0.19, "PBEsol": 0.319, "RPBE": 0.25}, {"member": "C", "note": "Its own record lists a doubt.", "r²SCAN+rVV10": 0.448, "PBEsol": 0.822, "RPBE": 0.634}, {"member": "N", "note": "Its own record lists a doubt.", "PBEsol": 0.514, "r²SCAN+rVV10": 0.376, "RPBE": 0.392}, {"member": "O", "note": "Its own record lists a doubt.", "r²SCAN+rVV10": 0.138, "PBEsol": 0.389, "RPBE": 0.294}, {"member": "S", "r²SCAN+rVV10": 0.368, "PBEsol": 0.407, "RPBE": 0.313}, {"member": "I", "note": "Its own record lists a doubt. In r²SCAN+rVV10, PBEsol and RPBE its slab has a lower, reconstructed top layer, from which any adsorption energy counts.", "r²SCAN+rVV10": 0.277, "PBEsol": 0.349, "RPBE": 0.267}], "agreement": {"margin": 0.02, "all methods": {"on_each_member's_sign": {"agree": 6, "disagree": 0}, "on_each_pair's_order": {"agree": 10, "disagree": 2, "too_close_to_tell": 3}}, "PBEsol against r²SCAN+rVV10": {"on_each_member's_sign": {"agree": 6, "disagree": 0}, "on_each_pair's_order": {"agree": 11, "disagree": 2, "too_close_to_tell": 2}, "mean_difference": 0.167, "mean_absolute_difference_as_percent_of_the_mean_size": 55.8, "mean_absolute_difference_in_changes_between_members_as_percent_of_their_mean_size": 101.0}, "RPBE against r²SCAN+rVV10": {"on_each_member's_sign": {"agree": 6, "disagree": 0}, "on_each_pair's_order": {"agree": 10, "disagree": 2, "too_close_to_tell": 3}, "mean_difference": 0.0588, "mean_absolute_difference_as_percent_of_the_mean_size": 26.9, "mean_absolute_difference_in_changes_between_members_as_percent_of_their_mean_size": 79.4}}}, {"quantity": "adsorption energy, in eV", "methods_and_checks": ["Plane-wave PAW in the DFT code. Sites and paths were searched on a learned potential that was corrected to each member's first method, and were converged in every semilocal one, while any hybrid's values are single points. An adsorption energy is from the clean slab and the free atom, and is negative where the atom binds. Against 26 measured adsorption energies of metal atoms, nearly all on metals, r²SCAN+rVV10's median error is 26% (0.53 eV; always guessing the measured median gives 15%), and it binds too strongly in 21. That misses our mark of 10%."], "members": [{"member": "none", "r²SCAN+rVV10": -4.026, "PBEsol": -4.791, "RPBE": -3.54}, {"member": "C", "note": "Its own record lists a doubt.", "r²SCAN+rVV10": -4.022, "PBEsol": -4.82, "RPBE": -3.518}, {"member": "N", "note": "Its own record lists a doubt.", "PBEsol": -4.496, "r²SCAN+rVV10": -3.727, "RPBE": -3.172}, {"member": "O", "note": "Its own record lists a doubt.", "r²SCAN+rVV10": -3.422, "PBEsol": -4.196, "RPBE": -2.907}, {"member": "S", "r²SCAN+rVV10": -3.901, "PBEsol": -4.616, "RPBE": -3.241}, {"member": "Cl", "note": "Its own record lists a doubt, and the adatom is only metastable on the surface. In r²SCAN+rVV10, PBEsol and RPBE its slab has a lower, reconstructed top layer, from which any adsorption energy counts.", "r²SCAN+rVV10": -3.745, "PBEsol": -4.406, "RPBE": -3.195}, {"member": "I", "note": "Its own record lists a doubt. In r²SCAN+rVV10, PBEsol and RPBE its slab has a lower, reconstructed top layer, from which any adsorption energy counts.", "r²SCAN+rVV10": -3.765, "PBEsol": -4.389, "RPBE": -3.143}], "agreement": {"margin": 0.02, "all methods": {"on_each_member's_sign": {"agree": 7, "disagree": 0}, "on_each_pair's_order": {"agree": 17, "disagree": 3, "too_close_to_tell": 1}}, "PBEsol against r²SCAN+rVV10": {"on_each_member's_sign": {"agree": 7, "disagree": 0}, "on_each_pair's_order": {"agree": 17, "disagree": 1, "too_close_to_tell": 3}, "mean_difference": -0.729, "mean_absolute_difference_as_percent_of_the_mean_size": 19.2, "mean_absolute_difference_in_changes_between_members_as_percent_of_their_mean_size": 31.4}, "RPBE against r²SCAN+rVV10": {"on_each_member's_sign": {"agree": 7, "disagree": 0}, "on_each_pair's_order": {"agree": 17, "disagree": 1, "too_close_to_tell": 3}, "mean_difference": 0.556, "mean_absolute_difference_as_percent_of_the_mean_size": 14.6, "mean_absolute_difference_in_changes_between_members_as_percent_of_their_mean_size": 31.2}}}]}